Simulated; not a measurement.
{"formula": "Sr3YRhO6", "space_group": "R-3c", "property": "infrared spectrum", "method": {"name": "r²SCAN, from the harmonic vibrations at Γ and the Born charges", "program": "dft", "known_error": "In our tests of r²SCAN on 200 measured infrared and Raman lines of 41 crystals, half of the frequencies were within 1.6% and nine in ten within 7%, soft ones worst, but no intensity was compared with a measurement."}, "notes": ["By symmetry, the optical modes are 4A1g + 10Eg, seen in Raman spectra alone; 6A2u + 11Eu, seen in infrared spectra alone; and 5A1u + 6A2g, seen in neither.", "The lines are at their harmonic, transverse frequencies. Stability away from Γ wasn't calculated. Intensities are areas, averaged over directions and for a mole of the formula as it's written. A relative one has the largest as 100, and is null where symmetry forbids the line. Brackets give the direction of the field that is absorbed. Only the main shares of the kinetic energy are given. A line with no motion named may still stretch bonds.", "The remaining notes are on the crystal's structure and ground state.", "In our tests on compounds of Rh, Ir, Pd, Pt or Au with oxygen or a halogen, the gap in r²SCAN was typically 30 to 50% narrower than HSE06's, which may itself be too wide."], "caution": "Some of these results are doubtful; see the notes after them.", "values": {"infrared_active_lines": 17, "strongest_line_cm-1": 400, "its_intensity_km_per_mol": 1577, "total_intensity_km_per_mol": 6640, "highest_polar_longitudinal_frequency_cm-1": 600, "lines": [{"frequency_cm-1": 108, "symmetry": "Eg", "relative_intensity": null, "raman_active": true, "kinetic_energy": "Sr 69%, Y 25%"}, {"frequency_cm-1": 117, "symmetry": "A2g", "relative_intensity": null, "raman_active": false, "kinetic_energy": "Sr 92%"}, {"frequency_cm-1": 118, "symmetry": "A2u (∥ c)", "relative_intensity": 0, "raman_active": false, "kinetic_energy": "Sr 89%"}, {"frequency_cm-1": 121, "symmetry": "A1g", "relative_intensity": null, "raman_active": true, "kinetic_energy": "Sr 99%"}, {"frequency_cm-1": 124, "symmetry": "Eg", "relative_intensity": null, "raman_active": true, "kinetic_energy": "Sr 69%, Y 23%"}, {"frequency_cm-1": 125, "symmetry": "Eu (⊥ c)", "relative_intensity": 0, "raman_active": false, "kinetic_energy": "Sr 98%"}, {"frequency_cm-1": 138, "symmetry": "A2u (∥ c)", "relative_intensity": 6, "raman_active": false, "kinetic_energy": "Sr 59%, Rh 19%"}, {"frequency_cm-1": 146, "symmetry": "Eu (⊥ c)", "relative_intensity": 2, "raman_active": false, "kinetic_energy": "Rh 49%, Sr 27%, O 22%"}, {"frequency_cm-1": 150, "symmetry": "A2g", "relative_intensity": null, "raman_active": false, "kinetic_energy": "Sr 81%"}, {"frequency_cm-1": 156, "symmetry": "Eg", "relative_intensity": null, "raman_active": true, "kinetic_energy": "Sr 89%"}, {"frequency_cm-1": 166, "symmetry": "Eu (⊥ c)", "relative_intensity": 33, "raman_active": false, "kinetic_energy": "Rh 42%, Sr 37%, O 19%"}, {"frequency_cm-1": 169, "symmetry": "A1u", "relative_intensity": null, "raman_active": false, "kinetic_energy": "Sr 96%"}, {"frequency_cm-1": 175, "symmetry": "Eu (⊥ c)", "relative_intensity": 37, "raman_active": false, "kinetic_energy": "Sr 67%"}, {"frequency_cm-1": 200, "symmetry": "A2g", "relative_intensity": null, "raman_active": false, "kinetic_energy": "O 88%"}, {"frequency_cm-1": 208, "symmetry": "Eg", "relative_intensity": null, "raman_active": true, "kinetic_energy": "Sr 69%, Y 16%, O 16%"}, {"frequency_cm-1": 210, "symmetry": "Eu (⊥ c)", "relative_intensity": 2, "raman_active": false, "kinetic_energy": "Y 62%, Sr 21%"}, {"frequency_cm-1": 218, "symmetry": "A1g", "relative_intensity": null, "raman_active": true, "kinetic_energy": "O 100%"}, {"frequency_cm-1": 223, "symmetry": "A1u", "relative_intensity": null, "raman_active": false, "kinetic_energy": "Rh 74%, O 23%"}, {"frequency_cm-1": 232, "symmetry": "A2g", "relative_intensity": null, "raman_active": false, "kinetic_energy": "Y 49%, O 27%, Sr 24%"}, {"frequency_cm-1": 244, "symmetry": "A2u (∥ c)", "relative_intensity": 7, "raman_active": false, "kinetic_energy": "O 91%"}, {"frequency_cm-1": 260, "symmetry": "A2u (∥ c)", "relative_intensity": 52, "raman_active": false, "kinetic_energy": "Y 46%, O 29%, Rh 24%"}, {"frequency_cm-1": 264, "symmetry": "Eg", "relative_intensity": null, "raman_active": true, "kinetic_energy": "O 94%"}, {"frequency_cm-1": 287, "symmetry": "A1u", "relative_intensity": null, "raman_active": false, "kinetic_energy": "O 96%"}, {"frequency_cm-1": 307, "symmetry": "Eu (⊥ c)", "relative_intensity": 6, "raman_active": false, "kinetic_energy": "O 88%"}, {"frequency_cm-1": 322, "symmetry": "Eg", "relative_intensity": null, "raman_active": true, "kinetic_energy": "O 84%"}, {"frequency_cm-1": 345, "symmetry": "Eu (⊥ c)", "relative_intensity": 11, "raman_active": false, "kinetic_energy": "O 87%"}, {"frequency_cm-1": 373, "symmetry": "Eg", "relative_intensity": null, "raman_active": true, "kinetic_energy": "O 89%"}, {"frequency_cm-1": 374, "symmetry": "Eu (⊥ c)", "relative_intensity": 0, "raman_active": false, "kinetic_energy": "O 90%"}, {"frequency_cm-1": 380, "symmetry": "Eg", "relative_intensity": null, "raman_active": true, "kinetic_energy": "O 99%"}, {"frequency_cm-1": 400, "symmetry": "A2u (∥ c)", "relative_intensity": 100, "raman_active": false, "kinetic_energy": "O 75%, Rh 22%"}, {"frequency_cm-1": 403, "symmetry": "A2g", "relative_intensity": null, "raman_active": false, "kinetic_energy": "O 77%, Y 22%"}, {"frequency_cm-1": 411, "symmetry": "Eu (⊥ c)", "relative_intensity": 8, "raman_active": false, "kinetic_energy": "O 95%"}, {"frequency_cm-1": 456, "symmetry": "A2u (∥ c)", "relative_intensity": 17, "raman_active": false, "kinetic_energy": "O 80%", "motion": "stretches Rh–O"}, {"frequency_cm-1": 481, "symmetry": "A1g", "relative_intensity": null, "raman_active": true, "kinetic_energy": "O 100%"}, {"frequency_cm-1": 481, "symmetry": "A1u", "relative_intensity": null, "raman_active": false, "kinetic_energy": "O 79%, Rh 20%", "motion": "stretches Rh–O"}, {"frequency_cm-1": 484, "symmetry": "Eu (⊥ c)", "relative_intensity": 85, "raman_active": false, "kinetic_energy": "O 78%, Rh 19%", "motion": "stretches Rh–O"}, {"frequency_cm-1": 516, "symmetry": "Eg", "relative_intensity": null, "raman_active": true, "kinetic_energy": "O 100%", "motion": "stretches Rh–O"}, {"frequency_cm-1": 524, "symmetry": "Eu (⊥ c)", "relative_intensity": 53, "raman_active": false, "kinetic_energy": "O 85%", "motion": "stretches Rh–O"}, {"frequency_cm-1": 530, "symmetry": "A1u", "relative_intensity": null, "raman_active": false, "kinetic_energy": "O 100%"}, {"frequency_cm-1": 536, "symmetry": "Eg", "relative_intensity": null, "raman_active": true, "kinetic_energy": "O 99%", "motion": "stretches Rh–O"}, {"frequency_cm-1": 550, "symmetry": "A2g", "relative_intensity": null, "raman_active": false, "kinetic_energy": "O 99%", "motion": "stretches Rh–O"}, {"frequency_cm-1": 578, "symmetry": "A1g", "relative_intensity": null, "raman_active": true, "kinetic_energy": "O 100%", "motion": "stretches Rh–O"}]}, "structure": {"cell": {"a": 9.775, "c": 11.335}, "sites": [["Sr", "18e", 0.3696, 0, 0.25], ["Y", "6a", 0, 0, 0.25], ["Rh", "6b", 0, 0, 0], ["O", "36f", 0.0226, 0.179, 0.3877]], "relaxed_in": "r²SCAN", "starting_structure": "a calculated one from the Materials Project"}, "ground_state": {"method": "r²SCAN", "program": "dft", "energy_above_hull_meV_per_atom": 0, "magnetic_order": "none"}, "notes_on_the_results": {"notes": ["The second strongest line, at 484 cm⁻¹, is 85% as strong as the strongest, so a small error could make them change places.", "The Born charges, as means over directions and each element's atoms, are 2.63 for Sr, 3.52 for Y, 1.41 for Rh and −2.14 for O."]}, "run_times": {"this_property": ["r²SCAN DFPT Γ-point phonons, permittivity and Born charges with their ground state (22 atoms, 54 k-points, 54-point k-mesh for the density and further k-points of its own for the field's response): 47 s on 16 vCPUs (AMD EPYC)."]}}